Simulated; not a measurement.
{"formula": "TaVSi", "space_group": "P-62m", "property": "Bader charges", "method": {"name": "r²SCAN, with Bader's analysis of the density", "program": "our DFT code", "known_error": "In our tests on over 100 crystals, our DFT code's and VASP's mean charges of an element differed by 0.01 e in the median, and by about 0.3 e at most, in perchlorates, where our DFT code's match a calculation with all the electrons."}, "notes": ["A Bader charge is not an oxidation state: in a salt it's usually smaller, and in an alloy it also counts how the atoms share the space.", "Our own script averages the atoms' charges, and gives any maximum of the density on a bond between two like atoms of a non-metal or metalloid to those atoms.", "Electrons between the atoms, as in an electride, count as an atom's unless the density has a maximum there.", "The values leave out spin–orbit coupling.", "The remaining notes are on the crystal's structure and ground state.", "r²SCAN can give a metal moments that are too large, or that the real one lacks, and can choose the wrong order."], "caution": "The crystal's structure or ground state is in some doubt; see the notes after the results.", "values": {"mean_charges_e": {"Ta": 0.83, "V": 0.71, "Si": -1.54}, "mean_basin_volumes_Å3": {"Ta": 15.5, "V": 10.9, "Si": 17.6}}, "structure": {"cell": {"a": 6.69, "c": 3.406}, "sites": [["Ta", "3f", 0.4074, 0, 0], ["V", "3g", 0.7456, 0, 0.5], ["Si", "1a", 0, 0, 0], ["Si", "2d", "1/3", "2/3", 0.5]], "relaxed_in": "r²SCAN", "starting_structure": "a calculated one from the Alexandria database"}, "ground_state": {"method": "r²SCAN", "program": "our DFT code", "energy_above_hull_meV_per_atom": 58, "magnetic_order": "ferromagnetic"}, "notes_on_the_results": {"notes": ["The remaining notes are on the crystal's structure and ground state.", "The crystal lies 58 meV per atom above another structure of this formula, one from Alexandria in space group Pnma."]}, "run_times": {"this_property": ["Our DFT code, r²SCAN single point with Bader charges (9 atoms, 960 k-points, spin-polarised): 1.8 min on 4 vCPUs (AMD EPYC)."]}}